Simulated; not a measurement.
{"capacitor": "A film of tetragonal (P4mm) PbTiO₃ (001), 11 cation planes thick, ending in PbO, at the polar bulk's lattice, between Ru(0001) electrodes", "model": "It's a periodic stack at 0 K, which starts as one domain with abrupt, coherent interfaces, though the search may move their outermost anions. One slab of the electrode joins the film's top to the next image's bottom, which shorts the capacitor. The cell's area is 75.2 Å², each plane has 5 of the film's cations, and the electrodes are strained onto it. All but three planes at each face of the film move sideways as one, so in its middle the octahedra can't tilt, nor the film polarise in its plane.", "method": "Plane-wave PAW DFT in VASP 6.6.1 at 520 eV, with 3 irreducible k-points, Gaussian smearing of 0.15 eV and no spin. For each face the learned potential PET-MAD proposed structures, from a basin-hopping search of the registry and the outermost atoms' places, at one orientation of the electrode. Where it found several low ones, they were ranked by three DFT steps each, in a film of 9 cation planes whose middle was held as in the bulk. The whole stack's atoms and its third cell vector were then relaxed in r²SCAN+rVV10, with PET-MAD proposing the steps. Every other method is a single point on that structure. A barrier is the distance from the Fermi level to the film's band edge, extrapolated to its outermost cations along the straight line of the electrostatic potential at its middle's atoms, whose slope is the field. In a polar (001) fluorite that line is fitted with a tail from each face, which falls to 31% a plane, so its field is the one that the middle would have without the faces' distortions. r²SCAN+rVV10's edges are those of a crystal that repeats the film's middle, on a Γ-centred mesh and without spin–orbit coupling. Each other method's edges are those, moved by its difference from r²SCAN+rVV10 in the bulk. r²SCAN+rVV10, PBEsol, LDA and RPBE, whose gaps are too small, are each self-consistent in the whole stack, as is TASK, whose gap is wider. The values with HSE06's edges keep r²SCAN+rVV10's potential and Fermi level in the stack. HSE06's shift of the bulk's edges is calculated with the PAW file Pb_d, and everything else with Pb_d_GW. The polarisation is the Berry phase of the crystal that repeats the middle, and the displacement field adds the electrons' response to the film's field, by PBEsol's optical permittivity. A layer's offset is null where it lacks a fifth or more of the bulk's anions. A contact is a pair within 1.2 times the sum of its covalent radii, and isn't a bond where anions lie between two metals.", "known_errors": "These ideal interfaces miss our marks against measured ones, which are rough, oxidised and full of defects. Our 52 barriers with HSE06's edges are a mean of 0.6 eV (28%) off, counting three that we couldn't calculate as wholly wrong, and their changes between electrodes 0.47 eV (94%), with 71% of signs right. In GaN the Fermi level always came out too near the valence band, by up to 1.2 eV. In our own tests, HSE06 in the whole stack differed from its edges alone by a mean of 0.15 eV, and by up to 0.7 (25%). An electrode twice as thick moved two stacks' barriers by up to 0.07 eV (3%), and Quantum ESPRESSO matched VASP's PBEsol barriers to a mean of 0.01 eV (under 1%). The barriers' changes on switching also miss our mark. Eight are a mean of 0.7 eV (130%) from measured ones, which is worse than guessing no change. SrRuO₃'s screening length on BaTiO₃ is 2.1 and 3.4 times two measured ones. An electrode twice as thick moved two stacks' changes by 0.05 eV (14 and 10%). Faces of nearly the same energy can have very different barriers, and the search can miss a lower one. Between HfO₂, Hf₀.₅Zr₀.₅O₂ and ZrO₂ on one electrode, beyond the usual shift between those films, 30% of the barriers differed by over 0.25 eV (14% of their mean), and the worst by 2.5 eV, which can reverse the change on switching. So such a difference may come from the face that was found, and not from the film or electrode.", "numerical_checks": "The relaxation took 9 DFT points, and left a largest force of 0.023 eV/Å. A single point with spin ended with no moment over 0.05 µB. A finer k-mesh moves PBEsol's barriers by up to 0.045 eV (2.6% of its gap), and the voltage across the film from 0.604 to 0.656 V (by 9%).", "doubts": ["Some of these results are doubtful; see the notes after them."], "the_film's_bulk": {"lattice": "stress-free", "atoms_in_its_cell": 5, "that_cell's_r²SCAN+rVV10_edges_A": [3.879, 3.879, 4.179], "angles_deg": [90.0, 90.0, 90.0], "gaps_eV": {"r²SCAN+rVV10": 2.04, "PBEsol": 1.7, "LDA": 1.64, "RPBE": 1.78, "TASK": 2.55, "HSE06": 2.94}, "the_polar_phase's_r²SCAN+rVV10_polarisation_across_the_film_uC_per_cm2": 91.8, "its_PBEsol_optical_permittivity": 6.77}, "the_electrodes": {"crystal": "hcp Ru", "face": "Ru(0001)", "r²SCAN+rVV10_bulk_a_b_c_A": [2.699, 2.699, 4.255], "principal_strains_to_fit_the_film_percent": [1.6, -2.2], "atomic_planes": 6, "atoms_in_its_first_plane": {"Ru": 12}}, "on_switching": {"about": "The downward state is the upward one inverted. Each polarity has its own lowest interfaces, so these include any change in their bonding or registry, which a real electrode may not follow. The effective screening length is ε₀ times the barrier's change over the displacement field's, and is negative where that bonding outweighs the imperfect screening.", "either_electrode": {"electron_barrier_with_the_polarisation_pointing_away_less_towards_it_eV": {"r²SCAN+rVV10": -0.69, "PBEsol": -0.6, "LDA": -0.59, "RPBE": -0.61, "TASK": -0.71, "the_methods_agree_in_sign": "yes", "PBEsol_on_a_finer_k-mesh": -0.66}, "r²SCAN+rVV10_effective_screening_length_A": -0.029}}, "polarised_upwards": {"outcome": "It stays polar, with 113% of the bulk's polarisation across its middle.", "between_the_outermost_cation_planes_A": 21.47, "barriers_at_the_bottom_and_top_eV": {"HSE06's edges on r²SCAN+rVV10's line-up": {"for_electrons": [0.86, 1.55], "for_holes": [2.11, 1.42]}, "r²SCAN+rVV10": {"for_electrons": [0.34, 1.03], "for_holes": [1.74, 1.05]}, "PBEsol": {"for_electrons": [0.26, 0.87], "for_holes": [1.47, 0.86]}, "LDA": {"for_electrons": [0.21, 0.8], "for_holes": [1.46, 0.87]}, "RPBE": {"for_electrons": [0.28, 0.89], "for_holes": [1.54, 0.93]}, "TASK": {"for_electrons": [0.44, 1.15], "for_holes": [2.15, 1.44]}, "PBEsol_on_a_finer_k-mesh": {"for_electrons": [0.26, 0.91], "for_holes": [1.48, 0.82]}}, "upward_field_in_the_film_MV_per_cm": {"r²SCAN+rVV10": 3.2, "PBEsol": 2.8, "LDA": 2.7, "RPBE": 2.8, "TASK": 3.3}, "r²SCAN+rVV10_in_the_middle": {"upward_polarisation_of_its_structure_at_no_field_uC_per_cm2": 103.8, "upward_displacement_field_uC_per_cm2": 105.7, "strain_across_the_film_percent": 2.1}, "r²SCAN+rVV10_cation_planes_from_the_bottom": {"height_A": [0.0, 1.99, 4.31, 6.26, 8.58, 10.53, 12.85, 14.79, 17.11, 19.06, 21.47], "cations'_offset_above_their_layer's_anions_A": [0.96, 0.42, 0.58, 0.4, 0.57, 0.39, 0.57, 0.39, 0.58, 0.39, 0.66], "that_offset_in_the_bulk_A": [0.47, 0.34, 0.47, 0.34, 0.47, 0.34, 0.47, 0.34, 0.47, 0.34, 0.47], "states_at_the_Fermi_level_per_eV_and_cation": [0.11, 0.032, 0.0037, 0.00076, 0.00018, 4.1e-05, 0.00024, 0.00068, 0.0042, 0.024, 0.17], "cations'_mean_Bader_charge_e": [1.3, 2.24, 1.42, 2.26, 1.42, 2.26, 1.42, 2.26, 1.42, 2.27, 0.95]}, "r²SCAN+rVV10_interfaces": {"bottom": {"outermost_cations_to_the_electrode's_first_plane_A": 2.7, "that_plane's_buckling_A": 0.23, "outermost_non-metals'_heights_beyond_those_cations_A": {"O": [0.49, 0.57, 1.17, 1.22, 1.34]}, "contacts_from_the_film_to_the_electrode": [{"pair": "O–Ru", "per_nm2": 14.6, "shortest_and_mean_A": [2.06, 2.11]}, {"pair": "Pb–Ru", "per_nm2": 16.0, "shortest_and_mean_A": [2.79, 3.12]}], "this_face_has_reacted": "The electrode took 3 of the film's O in each cell, against 5 of its cations in a plane.", "Bader_charge_of_the_electrode's_nearer_half_e_per_nm2": 2.79, "outermost_non-metals'_mean_Bader_charges_e": {"O": -1.08}, "search": "PET-MAD relaxed 192 structures, and DFT tried 4. In J/m² over the chosen one they had 0.04, 0.02, 0.00, 0.10 in r²SCAN+rVV10, roughly, and -0.02, -0.01, 0.00, 0.00 on PET-MAD."}, "top": {"outermost_cations_to_the_electrode's_first_plane_A": 2.64, "that_plane's_buckling_A": 0.05, "outermost_non-metals'_heights_beyond_those_cations_A": {"O": [-0.68, -0.67, -0.67, -0.65, -0.65]}, "contacts_from_the_film_to_the_electrode": [{"pair": "Pb–Ru", "per_nm2": 19.9, "shortest_and_mean_A": [2.84, 3.14]}], "Bader_charge_of_the_electrode's_nearer_half_e_per_nm2": -1.29, "outermost_non-metals'_mean_Bader_charges_e": {"O": -1.13}, "search": "PET-MAD relaxed 192 structures, and DFT tried 4. In J/m² over the chosen one they had 0.00, 0.01, 0.08, 0.23 in r²SCAN+rVV10, roughly, and 0.00, 0.00, 0.10, 0.17 on PET-MAD."}}, "r²SCAN+rVV10_structure": {"formula": "O80Pb30Ti25Ru72", "cell_A": [[3.879, 3.879, 0.0], [-7.757, 11.636, 0.0], [-4.069, 4.962, 37.344]], "only_these_atoms_are_printed": "those from 0.7 Å inside the outermost cations' planes to 3.7 Å outside", "atoms_x_y_z_A": "Ru -0.12 0.25 -2.76; Ru -5.34 11.14 -2.75; Ru -3.27 13.20 -2.75; Ru -4.69 8.69 -2.74; Ru -0.18 9.90 -2.74; Ru 0.56 7.32 -2.74; Ru -2.03 8.05 -2.74; Ru -0.72 2.84 -2.69; Ru -2.69 10.57 -2.69; Ru 1.16 4.70 -2.68; Ru -1.48 5.49 -2.61; Ru 1.85 2.15 -2.53; O 1.67 6.18 -1.34; O -1.65 9.51 -1.22; O -5.77 9.74 -1.17; O -1.69 5.72 -0.57; O -5.66 13.58 -0.49; Pb -3.99 11.76 -0.08; Pb -0.06 3.96 -0.01; Pb -3.93 15.45 0.02; Pb -3.81 7.69 0.03; Pb -0.05 7.74 0.04; O 1.76 5.63 20.79; O -1.72 5.93 20.80; O 2.02 2.16 20.81; O -1.94 9.51 20.82; O -5.94 9.71 20.83; Pb 0.06 3.93 21.38; Pb -0.12 7.79 21.42; Pb -3.85 15.41 21.44; Pb -3.94 7.88 21.55; Pb -3.84 11.59 21.57; Ru 2.08 2.80 24.08; Ru 1.44 5.40 24.08; Ru -1.16 6.03 24.09; Ru -3.09 13.78 24.09; Ru -4.36 9.29 24.11; Ru -1.80 8.62 24.11; Ru -0.52 3.44 24.12; Ru -2.43 11.21 24.12; Ru 0.80 7.99 24.13; Ru -3.74 6.67 24.13; Ru 0.15 0.88 24.13; Ru -5.04 11.85 24.14"}}, "notes_on_the_results": {"doubts": ["In this stack, the bottom face reacted in the search and isn't abrupt, as the electrode took 3 of the film's O in each cell, against 5 of its cations in a plane.", "In this stack, in PBEsol, LDA and RPBE a band edge at a face is within 0.3 eV of the Fermi level or past it, which may pin those methods there."]}, "run_times": ["r²SCAN+rVV10 relaxation of the film's bulk crystal in VASP (5 atoms): 538 s on 32 vCPUs (AMD EPYC).", "r²SCAN+rVV10, PBEsol, LDA, RPBE, TASK band edges of the film's bulk crystal in VASP (5 atoms): 48 s on 32 vCPUs (AMD EPYC).", "r²SCAN+rVV10, HSE06 band edges of the film's bulk crystal in VASP (5 atoms): 689 s on 32 vCPUs (AMD EPYC).", "r²SCAN+rVV10 Berry phases and PBEsol optical permittivity of the film's bulk crystal in VASP (5 atoms): 880 s on 32 vCPUs (AMD EPYC).", "r²SCAN+rVV10 relaxation of an electrode's bulk crystal in VASP (2 atoms): 217 s on 16 vCPUs (AMD EPYC).", "search for an interface's structure with the learned potential PET-MAD, 2 runs (157 atoms): 605 to 667 s each on 32 vCPUs (Intel Xeon).", "first relaxation of a capacitor with the learned potential PET-MAD, 8 runs (182 to 207 atoms): 18 to 22 s each on 8 vCPUs (AMD EPYC).", "r²SCAN+rVV10 relaxation of a capacitor in VASP, with steps from PET-MAD, 9 runs (182 to 207 atoms): 6,568 to 20,104 s each on 32 vCPUs (AMD EPYC, Intel Xeon).", "r²SCAN+rVV10 single point of a capacitor in VASP, with Bader charges by critic2 (207 atoms): 4,702 s on 32 vCPUs (AMD EPYC).", "PBEsol, LDA, RPBE single points of a capacitor in VASP (207 atoms): 5,395 s on 32 vCPUs (Intel Xeon).", "PBEsol single point of a capacitor in VASP (207 atoms): 3,216 s on 32 vCPUs (Intel Xeon).", "r²SCAN+rVV10 single point of a capacitor with spin in VASP (207 atoms): 9,375 s on 32 vCPUs (Intel Xeon).", "TASK single point of a capacitor in VASP (207 atoms): 5,517 s on 32 vCPUs (AMD EPYC).", "r²SCAN+rVV10 band edges and Berry phase of a crystal that repeats the film's middle in VASP (5 atoms): 136 s on 32 vCPUs (Intel Xeon)."]}